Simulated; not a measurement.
{"material": "amorphous SiO₂/largely crystalline HfO₂ with an oxide layer of Sc", "family": "dipole layers between amorphous silica and largely crystalline hafnia", "design": {"dopant": "Sc", "codopant": null, "share": 50}, "added_cations_1e14_per_cm2": {"Sc": 7.26}, "method": "Learned potentials made this structure. NEP89 quenched the two films, and PET-MAD relaxed them, and then, with every mass set to 25 u, melted the middle of the stack at 5000 K, held it at 3200 K for 4.5 ps, cooled it to 1400 K in 9 ps and then to 100 K, and relaxed it. r²SCAN at 500 eV (PAW, Γ point, dipole correction) then relaxed it for up to 12 steps, towards 0.12 eV/Å. Atoms tagged 0 stayed where the potentials put them, and those tagged 2 moved as one body. The undoped stacks' and crystalline oxides' values were calculated beforehand in the DFT code, with the same PAW files. A threshold shift is the vacuum step of a blank, which is the same stack with a layer of HfO₂, less this stack's.", "check_against_measurements": "This method missed its check: for six elements, differences between mean shifts were 0.32 V off, where 0.25 was allowed and predicting no change gives 0.44. That supports a large change's direction, and not its size. The other quantities are unchecked. Measured with Sc alone, in other stacks: −0.05 V for a whole film of its oxide, with fixed charge taken out (Adachi et al., ECS Transactions 11(4), 157, 2007).", "limits": "There is no silicon channel, gate metal or fixed charge, and the layer was put at the interface by hand. The potentials have no explicit long-range electrostatics. PET-MAD's energies favour large dipoles more than r²SCAN's do, so it probably exaggerates differences between layers. The slab's free faces can set its gap. The melt's height is fixed by an assumed volume for each oxide, which the added thickness mostly repeats.", "note": "This is one small glass. Its step scatters from glass to glass by 0.6 to 1.2 V, depending on the layer, so only the mean of many is a prediction. A state's shares are as the DFT code divides it among the atoms, and another division would give other shares.", "zero_of_the_shifts": "The blank only adds HfO₂ to HfO₂, which should shift nothing, yet its vacuum step lies 0.26 ± 0.05 V from that of the stack with no layer, for an unknown cause. So the zero of these shifts is unsure by about that much, and those from the blank were mostly more negative than the measured ones. This layer's mean shift is negative from the blank and positive from the stack with no layer, so the calculation doesn't show which way it moves a threshold.", "threshold_shift_of_all_cells_V": {"mean": -0.062, "standard_error": 0.065, "cells": 127, "mean_from_the_stack_with_no_layer": 0.209}, "r2SCAN": {"vacuum_step_hafnia_less_silica_eV": -1.397, "slab_gap_eV": 4.084, "highest_filled_state_shares": {"O": 0.95, "Si": 0.02, "Hf": 0.03, "Sc": 0.01}, "lowest_empty_state_shares": {"O": 0.4, "Si": 0.0, "Hf": 0.6, "Sc": 0.0}, "threshold_shift_V": 0.009, "largest_force_left_eV_per_angstrom": 0.083, "dopants": {"Sc": {"effective_coordination_number": 4.47, "oxygen_bond_angstrom": 2.057, "share_of_its_oxygens_on_Si": 0.54, "share_of_its_oxygens_on_Hf": 0.46}}, "Si_O_Si_bridges": 39, "oxygens_on_one_Si": 17, "O_O_bonds": 0}, "structure_from_the_learned_potentials": {"cell_angstrom": [10.5, 10.5, 29.0], "elements": "O O O Si O O Si Si O O O O O O Si O O Si Si O O O Si O O Si Si Si Si O O O Si Si O O O O O O O O O Si O Si O O O O O O Si Si Si O Si O Si O Si O O Si O Si Si O O O O O O O Hf O O O Hf O O O Hf O O O O Hf Hf Hf O Hf Hf Hf O Hf Hf O Hf O Hf Hf O O O Hf Hf O O O O O Hf O O O Hf O O O Hf Hf O Hf O Hf Hf O O O O O O O O O Hf O O O O O O O Sc O O Sc O Sc O Sc O O O Sc O Sc Sc O Sc O O O", "tags": "00101011101100111000011000001111010101111000110011001100011111110000110021212221121112122211212111211121221221111212221222212111111222112222121211111111111111111111", "positions_angstrom": [[1.993, 1.491, 8.996], [4.124, 2.274, 7.599], [6.933, 5.226, 15.157], [9.264, 4.665, 6.075], [8.813, 8.969, 10.214], [5.684, 2.677, 5.568], [5.335, 9.093, 9.215], [6.804, 9.782, 13.983], [7.982, 0.887, 10.255], [8.797, 4.752, 7.629], [9.917, 3.292, 14.366], [0.33, 6.992, 12.16], [2.145, 7.383, 8.059], [10.11, 0.345, 8.751], [6.273, 6.329, 10.082], [2.671, 8.599, 12.008], [3.702, 3.285, 9.891], [0.971, 0.713, 7.988], [4.201, 2.12, 5.993], [4.209, 0.537, 5.631], [8.827, 8.846, 6.084], [4.474, 3.972, 12.324], [8.719, 10.298, 9.363], [0.707, 1.694, 6.706], [6.186, 9.282, 6.064], [2.077, 8.446, 6.826], [9.853, 7.606, 6.394], [4.667, 9.713, 6.452], [4.583, 2.788, 11.217], [4.455, 6.37, 13.497], [0.635, 1.68, 12.693], [6.792, 5.042, 9.182], [0.854, 7.152, 9.024], [10.088, 2.939, 12.816], [7.365, 2.613, 7.698], [7.25, 6.888, 11.25], [4.688, 10.034, 8.04], [0.932, 8.379, 10.1], [1.02, 7.032, 17.869], [0.22, 3.097, 18.57], [3.981, 1.433, 11.779], [10.065, 7.369, 8.02], [2.804, 2.816, 5.42], [7.881, 3.848, 8.616], [5.124, 9.569, 10.658], [7.784, 2.31, 10.941], [1.689, 9.894, 7.431], [1.978, 3.761, 7.697], [0.144, 4.244, 11.992], [4.83, 6.047, 10.796], [3.549, 8.567, 6.151], [7.71, 10.076, 8.088], [0.83, 0.3, 13.564], [0.912, 5.572, 11.509], [2.926, 2.761, 8.566], [8.186, 3.61, 5.401], [1.425, 3.113, 6.312], [5.9, 7.616, 8.975], [1.127, 8.406, 11.726], [0.257, 9.545, 12.565], [4.064, 5.531, 12.154], [8.6, 2.507, 12.311], [6.203, 2.65, 10.929], [0.911, 8.092, 16.579], [9.304, 6.249, 5.658], [7.235, 2.443, 6.076], [7.643, 9.903, 6.477], [7.726, 0.898, 5.785], [8.589, 3.321, 9.929], [0.794, 5.77, 9.873], [0.268, 4.088, 5.741], [0.856, 7.983, 5.843], [8.27, 4.809, 23.546], [8.544, 2.958, 17.204], [1.726, 3.056, 23.17], [0.744, 9.598, 17.213], [8.268, 1.31, 23.542], [0.254, 10.057, 21.785], [9.641, 8.306, 22.071], [4.37, 1.323, 19.976], [10.33, 0.428, 14.855], [0.252, 3.058, 21.783], [5.29, 8.005, 18.013], [1.669, 0.955, 19.453], [9.379, 4.827, 19.967], [2.977, 10.064, 21.587], [4.214, 8.291, 19.894], [1.726, 10.057, 23.172], [1.727, 6.556, 23.166], [6.977, 6.557, 23.174], [3.66, 4.507, 15.54], [1.971, 3.026, 19.642], [4.392, 8.309, 22.068], [3.266, 10.156, 19.404], [3.021, 8.309, 23.538], [7.655, 9.986, 19.45], [7.663, 6.219, 19.467], [9.424, 8.644, 19.916], [6.973, 3.056, 23.171], [3.67, 9.549, 17.581], [8.655, 2.866, 19.284], [0.055, 5.263, 18.177], [0.578, 1.308, 23.598], [6.216, 9.895, 17.937], [3.021, 4.806, 23.536], [9.64, 1.307, 22.071], [10.484, 2.798, 16.142], [5.829, 8.311, 23.599], [5.502, 3.056, 21.78], [7.53, 8.281, 14.158], [8.864, 10.271, 17.856], [5.691, 3.063, 17.249], [3.636, 2.754, 16.302], [2.979, 6.559, 21.582], [7.03, 4.219, 19.347], [5.505, 6.559, 21.784], [4.388, 1.306, 22.071], [0.58, 4.81, 23.596], [6.234, 6.215, 17.976], [8.228, 10.058, 21.587], [6.976, 10.057, 23.17], [9.638, 4.808, 22.071], [8.271, 8.307, 23.544], [5.295, 3.102, 19.278], [0.58, 8.304, 23.597], [2.561, 6.899, 19.455], [0.156, 10.017, 19.101], [6.995, 1.567, 19.172], [1.709, 8.763, 19.651], [7.353, 0.109, 15.302], [6.861, 8.107, 19.542], [8.227, 6.557, 21.588], [0.255, 6.557, 21.777], [5.828, 4.807, 23.595], [9.477, 1.098, 19.984], [8.717, 5.96, 17.798], [4.392, 4.807, 22.066], [5.826, 1.307, 23.597], [2.974, 3.053, 21.583], [3.019, 1.309, 23.546], [4.352, 4.671, 20.037], [8.224, 3.061, 21.586], [0.55, 4.628, 16.423], [5.507, 10.058, 21.778], [6.478, 1.09, 16.894], [1.618, 5.078, 19.57], [2.396, 10.492, 13.966], [6.206, 6.793, 14.421], [2.239, 8.0, 15.648], [3.96, 10.076, 12.274], [5.076, 7.756, 15.905], [7.143, 4.649, 16.916], [1.808, 2.072, 16.119], [3.342, 3.016, 18.277], [2.462, 5.554, 11.92], [8.328, 8.427, 11.982], [5.154, 9.682, 13.946], [9.226, 9.678, 15.913], [3.509, 6.408, 15.767], [3.63, 6.688, 17.84], [3.668, 9.75, 15.497], [10.036, 7.91, 15.777], [7.401, 10.126, 12.544], [4.667, 1.029, 15.943]]}, "structure_after_r2SCAN": {"cell_angstrom": [10.5, 10.5, 29.0], "elements": "O O O Si O O Si Si O O O O O O Si O O Si Si O O O Si O O Si Si Si Si O O O Si Si O O O O O O O O O Si O Si O O O O O O Si Si Si O Si O Si O Si O O Si O Si Si O O O O O O O Hf O O O Hf O O O Hf O O O O Hf Hf Hf O Hf Hf Hf O Hf Hf O Hf O Hf Hf O O O Hf Hf O O O O O Hf O O O Hf O O O Hf Hf O Hf O Hf Hf O O O O O O O O O Hf O O O O O O O Sc O O Sc O Sc O Sc O O O Sc O Sc Sc O Sc O O O", "tags": "00101011101100111000011000001111010101111000110011001100011111110000110021212221121112122211212111211121221221111212221222212111111222112222121211111111111111111111", "positions_angstrom": [[1.993, 1.491, 8.996], [4.124, 2.274, 7.599], [6.769, 5.149, 14.907], [9.264, 4.665, 6.075], [8.833, 8.88, 10.14], [5.684, 2.677, 5.568], [5.338, 9.084, 9.203], [6.817, 9.699, 13.822], [7.977, 0.813, 10.23], [8.797, 4.752, 7.629], [9.848, 3.099, 14.254], [0.327, 6.839, 12.124], [2.145, 7.383, 8.059], [10.11, 0.345, 8.751], [6.266, 6.319, 10.099], [2.677, 8.432, 12.018], [3.692, 3.277, 9.888], [0.971, 0.713, 7.988], [4.201, 2.12, 5.993], [4.209, 0.537, 5.631], [8.827, 8.846, 6.084], [4.546, 3.919, 12.267], [8.736, 10.245, 9.343], [0.707, 1.694, 6.706], [6.186, 9.282, 6.064], [2.077, 8.446, 6.826], [9.853, 7.606, 6.394], [4.667, 9.713, 6.452], [4.581, 2.724, 11.173], [4.371, 6.275, 13.385], [0.567, 1.517, 12.568], [6.826, 5.046, 9.215], [0.854, 7.152, 9.024], [10.041, 2.8, 12.71], [7.365, 2.613, 7.698], [7.171, 6.845, 11.354], [4.688, 10.034, 8.04], [0.934, 8.337, 10.124], [0.948, 6.667, 17.54], [0.057, 2.71, 18.303], [3.957, 1.395, 11.767], [10.065, 7.369, 8.02], [2.804, 2.816, 5.42], [7.881, 3.848, 8.616], [5.075, 9.55, 10.636], [7.754, 2.242, 10.868], [1.689, 9.894, 7.431], [1.978, 3.761, 7.697], [0.112, 4.102, 11.887], [4.785, 6.017, 10.715], [3.549, 8.567, 6.151], [7.71, 10.076, 8.088], [0.78, 0.168, 13.482], [0.883, 5.433, 11.423], [2.926, 2.761, 8.566], [8.186, 3.61, 5.401], [1.425, 3.113, 6.312], [5.951, 7.622, 9.002], [1.137, 8.252, 11.74], [0.206, 9.37, 12.543], [4.027, 5.431, 12.042], [8.53, 2.416, 12.252], [6.177, 2.561, 10.82], [0.863, 7.742, 16.266], [9.304, 6.249, 5.658], [7.235, 2.443, 6.076], [7.643, 9.903, 6.477], [7.726, 0.898, 5.785], [8.593, 3.264, 9.9], [0.759, 5.73, 9.809], [0.268, 4.088, 5.741], [0.856, 7.983, 5.843], [8.131, 4.433, 23.255], [8.356, 2.565, 16.938], [1.587, 2.68, 22.879], [0.658, 9.225, 16.938], [8.129, 0.934, 23.251], [0.115, 9.681, 21.494], [9.502, 7.93, 21.78], [4.228, 0.966, 19.688], [10.245, 0.283, 14.75], [0.113, 2.682, 21.492], [5.214, 7.685, 17.752], [1.526, 0.568, 19.18], [9.26, 4.47, 19.682], [2.838, 9.688, 21.296], [4.105, 7.93, 19.621], [1.587, 9.681, 22.881], [1.588, 6.18, 22.875], [6.838, 6.181, 22.883], [3.489, 4.198, 15.236], [1.814, 2.638, 19.354], [4.253, 7.933, 21.777], [3.137, 9.79, 19.143], [2.882, 7.933, 23.247], [7.544, 9.639, 19.158], [7.559, 5.872, 19.176], [9.306, 8.244, 19.641], [6.834, 2.68, 22.88], [3.582, 9.207, 17.333], [8.514, 2.517, 19.009], [-0.044, 4.929, 17.898], [0.438, 0.932, 23.307], [6.131, 9.576, 17.654], [2.882, 4.43, 23.245], [9.501, 0.931, 21.78], [10.358, 2.369, 15.966], [5.69, 7.935, 23.308], [5.363, 2.68, 21.489], [7.619, 8.252, 14.144], [8.775, 9.859, 17.582], [5.548, 2.82, 16.983], [3.512, 2.457, 16.036], [2.84, 6.183, 21.291], [6.905, 3.882, 19.074], [5.366, 6.183, 21.493], [4.249, 0.93, 21.78], [0.44, 4.434, 23.305], [6.132, 5.876, 17.698], [8.089, 9.681, 21.296], [6.836, 9.681, 22.879], [9.499, 4.432, 21.78], [8.132, 7.931, 23.253], [5.152, 2.781, 19.006], [0.44, 7.928, 23.306], [2.486, 6.506, 19.133], [0.042, 9.61, 18.824], [6.846, 1.233, 18.892], [1.602, 8.365, 19.356], [7.342, 0.065, 15.097], [6.758, 7.76, 19.266], [8.088, 6.181, 21.297], [0.116, 6.18, 21.486], [5.689, 4.431, 23.304], [9.317, 0.708, 19.69], [8.61, 5.605, 17.502], [4.252, 4.431, 21.775], [5.687, 0.93, 23.306], [2.834, 2.677, 21.292], [2.88, 0.933, 23.255], [4.232, 4.355, 19.752], [8.085, 2.685, 21.295], [0.464, 4.214, 16.226], [5.368, 9.682, 21.487], [6.393, 0.863, 16.694], [1.512, 4.698, 19.282], [2.342, 10.356, 13.849], [6.215, 6.74, 14.115], [2.212, 7.686, 15.366], [3.888, 10.015, 12.212], [5.046, 7.563, 15.652], [7.023, 4.367, 16.603], [1.708, 1.723, 15.964], [3.212, 2.682, 18.022], [2.434, 5.372, 11.807], [8.449, 8.338, 11.927], [5.19, 9.491, 13.736], [9.127, 9.331, 15.638], [3.52, 6.105, 15.432], [3.57, 6.366, 17.529], [3.657, 9.425, 15.324], [10.014, 7.59, 15.415], [7.466, 9.99, 12.399], [4.573, 0.732, 15.753]]}, "run_times": ["melt and quench of 2 cells with the learned potential PET-MAD, 64 runs (164 atoms): 3,988 to 5,623 s each on 4 vCPUs (AMD EPYC).", "r²SCAN relaxation, 127 runs (164 atoms): 100 to 1,087 s each on 16 vCPUs (AMD EPYC, Intel Xeon).", "HSE06 single point, 4 runs (164 atoms): 388 to 533 s each on 16 vCPUs (AMD EPYC)."]}